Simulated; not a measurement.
{"formula": "Al2O3", "crystal": "Al2O3", "space_group": "R-3c", "property": "how much a point defect lowers the lattice thermal conductivity", "of": {"defect": "Ir on Al's site", "site": "12c (0, 0, 0.1482)", "charge": 0, "unpaired_electrons": 0, "guest's_distance_from_that_site_in_r²SCAN_Å": 0.08, "masses_amu": {"Ir": 192.2, "Al": 27.0}, "1e20_per_cm3_as_percent_of_the_atoms": 0.085}, "series": ["Defects on Al's site in Al2O3, at a charge of 0, as scatterers of heat", "Ir on Al's site in Al2O3, at each charge, as a scatterer of heat", "Ir on Al's site in different crystals, at a charge of 0, as a scatterer of heat"], "method": {"programs": "VASP 6.6.1 for the forces, phono3py 4.13 for three-phonon scattering and the Boltzmann equation, FourPhonon 1.3 for four-phonon scattering, and our own scripts for the sum over the three lowest branches, isotope scattering (by Tamura's formula), relaxations, force constants and T-matrix", "steps": ["The defect's spin and starting structure were taken from a separate search of ours in VASP, among several structures.", "It was relaxed in r²SCAN in supercells of 80 and 160 sites, and from r²SCAN's structure in HSE06 and in PBEsol in 80, each at that method's own lattice constants. Its distances and stretching constants are given for the large supercell in r²SCAN, and for the small one in the other two.", "In each of those, force constants were calculated for the guest and its first neighbours, and for any far-moved or spin-bearing atoms and their neighbours, by moves of ±0.02 Å, with symmetry used for equivalent atoms. In r²SCAN's small supercell that was done for the nearest 11 atoms, out to about the second neighbours, and every method takes the outer ones' part from there. HSE06 and PBEsol take the change from the small supercell to the large one from r²SCAN. Further out, to about 8 Å, the change in the force constants comes from the defect's strain and the pure crystal's third-order constants.", "Each phonon's rate of scattering is the T-matrix's, which holds to all orders for one defect in an endless crystal (after Mingo and others, 2010). It's averaged over the defect's orientations, multiplied by the concentration, and added to the phonon's other rates. A rate that is given for a frequency is a weighted mean over the phonons within about 12% of it, each scaled to it as the fourth power (or within about 20% and as the square, for the pure crystal's). So near a sharp resonance it can be far from the rate at that very frequency. Mass and bonds interfere, so their separate parts don't add up to the whole. A resonance here is a frequency at which one scattering channel's phase shift rises through an odd multiple of π/2, where that channel scatters as strongly as it can. It may be sharp or very broad, and is counted only if the shift goes on by at least 0.1π before it falls back. The shifts are found with the crystal's spectrum smoothed over about 0.2% of its highest frequency, so a resonance that needs a sharper feature of that spectrum, such as a flat band's edge, isn't counted. In 200 tests on coarser grids of frequencies and wavevectors, 96% gave the same result within 3%. In the others the lowest resonance moved by up to 60%, or was found on only one grid.", "The pure crystal was relaxed in each method, at 0 K and with no thermal expansion. HSE06's was relaxed in r²SCAN with the hybrid's change in the forces and stress added, as found in a supercell of 80 atoms.", "Its harmonic force constants come from moving each atom by ±0.02 Å, in r²SCAN in a supercell of 160 atoms. HSE06's and PBEsol's are those, plus the method's own difference from r²SCAN in 80 atoms. Each supercell has one k-point, away from Γ, and a cutoff of 420 eV. The dipoles' long-range part has VASP's Born charges in PBEsol, and the electronic permittivity in r²SCAN from our DFT code. It's multiplied by 1.01 in HSE06 and 0.92 in PBEsol, as fitted to their distant force constants.", "Its third- and fourth-order constants were fitted to the forces in small, randomly shaken supercells, in r²SCAN and in PBEsol. HSE06 has no fit of its own. It takes r²SCAN's, with the third order multiplied by 0.99, the ratio of the two methods' cubic forces in one shaken supercell.", "The conductivity is the lattice's alone, with three-phonon, four-phonon and natural isotope scattering, and is a mean over directions unless one is named. Relaxation times were summed over a mesh of 2,535 wavevectors, except in the three lowest branches, which our own script summed over 6,000 distinct ones that crowd towards Γ. There the three- and four-phonon rates are interpolated, with the three-phonon ones near Γ calculated on meshes two and four times as fine. For longer waves than were calculated, both are taken to fall as the square of the frequency. What the full solution of the Boltzmann equation adds to the relaxation times' result was taken from a mesh of 441 wavevectors, and the tunnelling between branches was added."], "known_error": "This method missed our pass mark against measurements at 300 K. For 11 impurities that give few free carriers, r²SCAN's added thermal resistivity is typically off by a factor of 1.6, either way, where the mark was 1.5. The worst three are off by 2.5 to 3, and the conductivity itself typically by 22%. Of 21 pairs of their samples that differ clearly, 15 are in the right order. A twelfth impurity gave no result. No oxide is in that check. The change in the force constants is cut off beyond the nearest atoms, in every method alike. Against r²SCAN's own forces for a frozen sound wave, on ten dopants, that put the bonds' part of the scattering off by about 10% in the middle of the acoustic band, and by a typical factor of 1.5 (2.7 at worst) at the lowest frequencies tested, either way. Against published calculations of 12 defects, r²SCAN's added resistivity is within 40% for nine. For three shallow dopants it's about two to four times smaller than theirs, which we haven't explained."}, "results": {"r²SCAN": {"mean_conductivity_at_300_K_W_per_m_K": {"pure": 38.8, "1e17 per cm³": 38.8, "1e18 per cm³": 38.5, "1e19 per cm³": 35.9, "1e20 per cm³": 25.5, "1e21 per cm³": 11.4}, "defects_per_cm3_that_lower_it_by": {"a tenth": 1.4e+19, "half": 2.5e+20}, "with_1e20_defects_per_cm3": {"fall_at_300_K_percent": 34, "added_thermal_resistivity_at_300_K_m_K_per_kW": 13, "conductivity_at_300_K_with_part_of_the_scattering_W_per_m_K": {"the change of mass alone": 27.6, "the change of the bonds alone": 35.2}, "other_conductivities_W_per_m_K": {"across c, at 300 K": {"pure": 38.9, "with_defects": 25.8}, "along c, at 300 K": {"pure": 38.7, "with_defects": 24.8}, "at 200 K": {"pure": 76.0, "with_defects": 38.8}, "at 400 K": {"pure": 26.5, "with_defects": 19.6}, "at 600 K": {"pure": 16.7, "with_defects": 13.7}, "with boundaries that limit free paths to 20 nm, at 300 K": {"pure": 13.3, "with_defects": 10.7}, "with boundaries that limit free paths to 100 nm, at 300 K": {"pure": 22.5, "with_defects": 15.4}, "with boundaries that limit free paths to 1000 nm, at 300 K": {"pure": 32.2, "with_defects": 20.3}}, "below_which_half_of_the_heat_is_carried_by_relaxation_times_at_300_K": {"frequency_THz": {"pure": 5.1}, "free_path_nm": {"pure": 53}}, "mean_scattering_rates_of_phonons_at_300_K_per_ns": {"2 THz": {"by_the_defects": 4.0, "by_their_mass_alone": 4.8, "by_their_bonds_alone": 0.35, "in_the_pure_crystal": 33}, "3 THz": {"by_the_defects": 34, "by_their_mass_alone": 84, "by_their_bonds_alone": 1.8, "in_the_pure_crystal": 75}, "4 THz": {"by_the_defects": 240, "by_their_mass_alone": 580, "by_their_bonds_alone": 5.9, "in_the_pure_crystal": 130}, "6 THz": {"by_the_defects": 200, "by_their_mass_alone": 83, "by_their_bonds_alone": 28, "in_the_pure_crystal": 260}, "8 THz": {"by_the_defects": 120, "by_their_mass_alone": 70, "by_their_bonds_alone": 46, "in_the_pure_crystal": 360}, "12 THz": {"by_the_defects": 110, "by_their_mass_alone": 43, "by_their_bonds_alone": 97, "in_the_pure_crystal": 350}}}, "lowest_resonance": {"frequency_THz": 4.7}, "the_guest's_neighbours": [{"to": "6 O", "distance_Å": 2.04, "stretching_constant_eV_per_Å2": 14.6}], "Al's_neighbours_in_the_pure_crystal": [{"to": "3 O", "distance_Å": 1.85, "stretching_constant_eV_per_Å2": 6.7}, {"to": "3 O", "distance_Å": 1.97, "stretching_constant_eV_per_Å2": 1.5}], "principal_stiffnesses_against_moving_that_atom_alone_eV_per_Å2": {"Ir": [43.3, 47.1, 47.1], "Al in the pure crystal": [20.3, 23.0, 23.0]}}, "HSE06": {"mean_conductivity_at_300_K_W_per_m_K": {"pure": 36.7, "1e17 per cm³": 36.6, "1e18 per cm³": 36.4, "1e19 per cm³": 34.1, "1e20 per cm³": 24.6, "1e21 per cm³": 11.2}, "defects_per_cm3_that_lower_it_by": {"a tenth": 1.5e+19, "half": 2.7e+20}, "with_1e20_defects_per_cm3": {"fall_at_300_K_percent": 33, "added_thermal_resistivity_at_300_K_m_K_per_kW": 13, "conductivity_at_300_K_with_part_of_the_scattering_W_per_m_K": {"the change of mass alone": 26.3, "the change of the bonds alone": 33.6}, "other_conductivities_W_per_m_K": {"across c, at 300 K": {"pure": 36.7, "with_defects": 24.9}, "along c, at 300 K": {"pure": 36.6, "with_defects": 24.0}, "at 200 K": {"pure": 71.3, "with_defects": 37.4}, "at 400 K": {"pure": 25.2, "with_defects": 18.8}, "at 600 K": {"pure": 15.9, "with_defects": 13.2}, "with boundaries that limit free paths to 20 nm, at 300 K": {"pure": 12.9, "with_defects": 10.4}, "with boundaries that limit free paths to 100 nm, at 300 K": {"pure": 21.5, "with_defects": 15.0}, "with boundaries that limit free paths to 1000 nm, at 300 K": {"pure": 30.5, "with_defects": 19.7}}, "below_which_half_of_the_heat_is_carried_by_relaxation_times_at_300_K": {"frequency_THz": {"pure": 5.1}, "free_path_nm": {"pure": 51}}, "mean_scattering_rates_of_phonons_at_300_K_per_ns": {"2 THz": {"by_the_defects": 4.1, "by_their_mass_alone": 5.1, "by_their_bonds_alone": 0.34, "in_the_pure_crystal": 35}, "3 THz": {"by_the_defects": 34, "by_their_mass_alone": 93, "by_their_bonds_alone": 1.8, "in_the_pure_crystal": 80}, "4 THz": {"by_the_defects": 220, "by_their_mass_alone": 550, "by_their_bonds_alone": 5.6, "in_the_pure_crystal": 140}, "6 THz": {"by_the_defects": 200, "by_their_mass_alone": 80, "by_their_bonds_alone": 26, "in_the_pure_crystal": 280}, "8 THz": {"by_the_defects": 120, "by_their_mass_alone": 68, "by_their_bonds_alone": 43, "in_the_pure_crystal": 380}, "12 THz": {"by_the_defects": 110, "by_their_mass_alone": 42, "by_their_bonds_alone": 93, "in_the_pure_crystal": 380}}}, "lowest_resonance": {"frequency_THz": 4.8}, "the_guest's_neighbours": [{"to": "6 O", "distance_Å": 2.02, "stretching_constant_eV_per_Å2": 15.1}], "Al's_neighbours_in_the_pure_crystal": [{"to": "3 O", "distance_Å": 1.85, "stretching_constant_eV_per_Å2": 6.4}, {"to": "3 O", "distance_Å": 1.97, "stretching_constant_eV_per_Å2": 1.4}], "principal_stiffnesses_against_moving_that_atom_alone_eV_per_Å2": {"Ir": [45.7, 48.9, 48.9], "Al in the pure crystal": [19.9, 22.7, 22.7]}}, "PBEsol": {"mean_conductivity_at_300_K_W_per_m_K": {"pure": 35.9, "1e17 per cm³": 35.9, "1e18 per cm³": 35.6, "1e19 per cm³": 33.3, "1e20 per cm³": 23.9, "1e21 per cm³": 10.8}, "defects_per_cm3_that_lower_it_by": {"a tenth": 1.5e+19, "half": 2.7e+20}, "with_1e20_defects_per_cm3": {"fall_at_300_K_percent": 34, "added_thermal_resistivity_at_300_K_m_K_per_kW": 14, "conductivity_at_300_K_with_part_of_the_scattering_W_per_m_K": {"the change of mass alone": 25.7, "the change of the bonds alone": 32.6}, "other_conductivities_W_per_m_K": {"across c, at 300 K": {"pure": 36.1, "with_defects": 24.3}, "along c, at 300 K": {"pure": 35.5, "with_defects": 23.0}, "at 200 K": {"pure": 69.5, "with_defects": 36.2}, "at 400 K": {"pure": 24.7, "with_defects": 18.3}, "at 600 K": {"pure": 15.6, "with_defects": 12.8}, "with boundaries that limit free paths to 20 nm, at 300 K": {"pure": 12.7, "with_defects": 10.2}, "with boundaries that limit free paths to 100 nm, at 300 K": {"pure": 21.2, "with_defects": 14.6}, "with boundaries that limit free paths to 1000 nm, at 300 K": {"pure": 29.9, "with_defects": 19.2}}, "below_which_half_of_the_heat_is_carried_by_relaxation_times_at_300_K": {"frequency_THz": {"pure": 5.0}, "free_path_nm": {"pure": 49}}, "mean_scattering_rates_of_phonons_at_300_K_per_ns": {"2 THz": {"by_the_defects": 4.7, "by_their_mass_alone": 5.8, "by_their_bonds_alone": 0.4, "in_the_pure_crystal": 36}, "3 THz": {"by_the_defects": 42, "by_their_mass_alone": 120, "by_their_bonds_alone": 2.1, "in_the_pure_crystal": 81}, "4 THz": {"by_the_defects": 270, "by_their_mass_alone": 480, "by_their_bonds_alone": 7.0, "in_the_pure_crystal": 140}, "6 THz": {"by_the_defects": 180, "by_their_mass_alone": 74, "by_their_bonds_alone": 34, "in_the_pure_crystal": 280}, "8 THz": {"by_the_defects": 110, "by_their_mass_alone": 66, "by_their_bonds_alone": 47, "in_the_pure_crystal": 360}, "12 THz": {"by_the_defects": 100, "by_their_mass_alone": 39, "by_their_bonds_alone": 93, "in_the_pure_crystal": 380}}}, "lowest_resonance": {"frequency_THz": 4.5}, "the_guest's_neighbours": [{"to": "6 O", "distance_Å": 2.03, "stretching_constant_eV_per_Å2": 14.6}], "Al's_neighbours_in_the_pure_crystal": [{"to": "3 O", "distance_Å": 1.86, "stretching_constant_eV_per_Å2": 6.4}, {"to": "3 O", "distance_Å": 1.97, "stretching_constant_eV_per_Å2": 1.6}], "principal_stiffnesses_against_moving_that_atom_alone_eV_per_Å2": {"Ir": [43.0, 46.5, 46.5], "Al in the pure crystal": [19.0, 21.7, 21.7]}}}, "agreement": "At 300 K, 1e20 of these defects per cm³ lower the mean conductivity by 34% in r²SCAN, 33% in HSE06 and 34% in PBEsol. So the methods agree closely on the added resistivity, whose largest value is 1.05 times the smallest. Beside that of the Al that it replaces, the guest's mean stiffness is 108% higher in r²SCAN, 120% higher in HSE06 and 118% higher in PBEsol. In every method the change of mass alone scatters more than that of the bonds. The lowest resonance is at 4.7 THz in r²SCAN, 4.8 THz in HSE06 and 4.5 THz in PBEsol.", "structure": {"host": {"cell_in_Å": {"r²SCAN": {"a": 4.754, "c": 12.98}, "HSE06": {"a": 4.751, "c": 12.973}, "PBEsol": {"a": 4.773, "c": 13.008}}, "sites_in_r²SCAN": [["Al", "12c", 0.0, 0.0, 0.1482], ["O", "18e", 0.3063, 0.0, 0.25]], "starting_structure": "a measured one from the Crystallography Open Database"}, "the_guest's_place_in_r²SCAN_as_fractions_of_the_cell": [0.0, 0.0, 0.154], "nearby_atoms_in_r²SCAN_in_Å_from_the_guest_with_x_along_a_and_y_in_the_plane_of_a_and_b": [["Ir", 0.0, 0.0, 0.0], ["O", 0.99, 1.49, -0.96], ["O", -1.79, 0.12, -0.96], ["O", 0.79, -1.61, -0.96], ["O", 1.55, 0.03, 1.33], ["O", -0.8, 1.32, 1.33], ["O", -0.75, -1.36, 1.33], ["Al", 0.0, 0.0, 2.63], ["Al", -2.41, 1.38, 0.39], ["Al", 0.01, -2.78, 0.39], ["Al", 2.4, 1.4, 0.39]]}, "notes": {"on all the methods": ["These values are for this defect alone, spread at random, with no clusters or precipitates. The higher concentrations may be far more than the crystal can dissolve.", "Spin–orbit coupling is left out.", "In r²SCAN, the added resistivity at 1e20 per cm³ changes by 0.33% without the finest mesh of wavevectors, by relaxation times, and by 1.5% if the second neighbours' own force constants come from the strain alone.", "One of the pure crystal's shear moduli can be found from its long waves in two ways, which elasticity requires to agree. As speeds of sound, they differ by 7% in r²SCAN, probably from errors in the supercell's most distant force constants. ", "The pure crystal's own force constants and scattering rates were calculated once beforehand, in 304 core-hours, which the runs below leave out."]}, "run_times": ["r²SCAN relaxation in VASP, 2 runs (80 to 160 atoms): 233 to 955 s each on 16 vCPUs (AMD EPYC).", "r²SCAN force constants in VASP, 3 runs (80 to 160 atoms): 1,124 to 1,993 s each on 16 vCPUs (AMD EPYC, Intel Xeon).", "the change in the force constants, and the supercell's stability, 4 runs: 2 s each on 4 vCPUs (AMD EPYC, Intel Xeon).", "the T-matrix, and the Boltzmann equation in phono3py, 3 runs: 167 to 246 s each on 16 vCPUs (AMD EPYC, Intel Xeon).", "the scattering's phase shifts, for any resonances, 3 runs: 54 to 82 s each on 16 vCPUs (AMD EPYC).", "HSE06 relaxation in VASP (80 atoms): 695 s on 16 vCPUs (Intel Xeon).", "HSE06 force constants in VASP (80 atoms): 2,446 s on 16 vCPUs (Intel Xeon).", "PBEsol relaxation in VASP (80 atoms): 241 s on 16 vCPUs (AMD EPYC).", "PBEsol force constants in VASP (80 atoms): 326 s on 16 vCPUs (Intel Xeon)."]}